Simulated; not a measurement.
{"formula": "FePd6Bi", "space_group": "P4/mmm", "property": "relaxed structure and formation energy", "method": {"name": "r²SCAN", "program": "dft", "known_error": "On magnetic metals in our tests, it missed measured formation enthalpies by 0.08 eV per atom and volumes by 2% on average. Its competing phases and elements may have used any of our builds. Put on one zero, their energies agreed within 0.13 meV per atom in nine of ten, but about one magnetic run in fifty ended in another state."}, "notes": ["A learned potential took the relaxation's first steps, and DFT finished it. No distortion of lower symmetry was looked for, except any that an order of spins or orbitals brings, so the crystal may be unstable against one.", "The values with spin–orbit coupling rest on a further run, with no atom moved and the spins started along c. All the others leave it out. In our tests on four compounds of Pb, formation energies lay 0.12 eV per atom below measured enthalpies on average without the coupling, and 0.03 below with it.", "The hull is built from a list of measured and predicted phases of these elements, in the same method. Most of those were relaxed by a learned potential and then loosely by DFT, which in a few left the potential's cell as it was.", "In our tests the cohesive energies of 22 transition metals missed by 0.4 eV per atom on average, and a compound carries its elements' errors in proportion.", "Without spin–orbit coupling, which lowers free atoms of Tl, Pb, Bi and Po, the cohesive energy is too high.", "The states at the Fermi level are averaged over about 0.1 eV.", "A label such as Pd1 counts that element's sites, in the structure's order.", "Our list of phases has no other structure of this formula, so none was compared.", "r²SCAN puts the magnetic metals Cr, Fe and Co too low in energy beside many of their compounds, so one that has been made can seem unstable, most of all where that element is among its competing phases. In our tests, the formation energies of CoSb, Co₂P, Zr₂Co, HfCo₂, FeGe, FeSi and Cr₃Si lay about 0.1 to 0.2 eV per atom above measured ones, but those of Pt's alloys with Cr or Fe (CrPt₃, FePt, FePt₃ and Fe₃Pt) lay about as far below.", "r²SCAN can give a metal moments that are too large, or that the real one lacks, and can choose the wrong order."], "structure": {"cell": {"a": 3.993, "c": 7.934}, "sites": [["Fe", "1a", 0, 0, 0], ["Pd", "1c", 0.5, 0.5, 0], ["Pd", "1d", 0.5, 0.5, 0.5], ["Pd", "4i", 0, 0.5, 0.2317], ["Bi", "1b", 0, 0, 0.5]], "relaxed_in": "r²SCAN", "before_relaxation": {"source": "a calculated one from the Alexandria database", "space_group": "P4/mmm", "cell": {"a": 4.023, "c": 8.018}, "sites": [["Fe", "1a", 0, 0, 0], ["Pd", "1c", 0.5, 0.5, 0], ["Pd", "1d", 0.5, 0.5, 0.5], ["Pd", "4i", 0, 0.5, 0.2317], ["Bi", "1b", 0, 0, 0.5]]}}, "values": {"formation_energy_eV_per_atom": -0.188, "energy_above_hull_meV_per_atom": 13, "cohesive_energy_eV_per_atom": 4.13, "band_gap_eV": 0.0, "states_at_fermi_level_per_eV_per_atom": 0.39, "unenhanced_sommerfeld_coefficient_mJ_per_K2_per_mol_of_atoms": 0.91, "density_g_per_cm3": 11.86, "volume_Å3_per_atom": 15.81, "magnetic_order": "antiferromagnetic", "kind_of_order_is_decided_in_this_method": true, "net_moment_μB_per_formula_unit": 0.0, "formation_energy_with_spin_orbit_eV_per_atom": -0.161, "band_gap_with_spin_orbit_eV": 0.0, "states_at_fermi_level_with_spin_orbit_per_eV_per_atom": 0.43, "dimensions_of_bonding": 3, "is_polar": false, "nearest_neighbours_Å": {"Fe–Pd": 2.71, "Pd–Pd": 2.71, "Pd–Bi": 2.82}, "neighbours": {"Fe": "12 Pd (8 at 2.71 and 4 at 2.82 Å) [cuboctahedron]", "Pd1": "8 Pd at 2.71 Å and 4 Fe at 2.82 Å [cuboctahedron]", "Pd2": "4 Bi at 2.82 Å and 8 Pd at 2.92 Å [cuboctahedron]", "Pd3": "2 Fe at 2.71 Å, 8 Pd (2 at 2.71, 4 at 2.82 and 2 at 2.92 Å) and 2 Bi at 2.92 Å [cuboctahedron]", "Bi": "12 Pd (4 at 2.82 and 8 at 2.92 Å) [cuboctahedron]"}, "shortest_distances_of_other_pairs_Å": {"Fe–Bi": 3.97, "Fe–Fe": 3.99, "Bi–Bi": 3.99}, "lowest_mixture_of_other_formulas": [{"formula": "Fe2Pd7", "space_group": "Fmmm", "share_of_atoms": 0.562, "formation_energy_eV_per_atom": -0.157, "structure_is_by_analogy": true}, {"formula": "Pd5Bi2", "space_group": "C2/m", "share_of_atoms": 0.438, "formation_energy_eV_per_atom": -0.256, "structure_is_from": "the Materials Project"}], "energy_above_that_mixture_meV_per_atom": 13}, "notes_on_the_results": {"notes": ["The formation energy is relative to ferromagnetic bcc Fe, fcc Pd (ferromagnetic in r²SCAN, unlike the real metal; the moments lower that metal by about 10 meV per Pd atom) and rhombohedral Bi."]}, "run_times": {"relaxation_and_ground_state": ["The learned potential PET-OMat, first guess at the structure, which DFT may not use (8 atoms): 7 s on 4 vCPUs (AMD EPYC).", "r²SCAN single point, 8 runs (8 atoms): from 9 s (64 k-points, spin-polarised) to 33 s (784 k-points, spin-polarised) on 4 vCPUs (AMD EPYC), summing to 2.4 min.", "r²SCAN single point, 6 runs (16 atoms, spin-polarised): from 11 s (196 k-points, light settings) to 23 s (392 k-points) on 16 vCPUs (AMD EPYC), summing to 91 s.", "r²SCAN relaxation (8 atoms, 294 k-points, spin-polarised, 4 steps): 13 s on 16 vCPUs (AMD EPYC).", "r²SCAN single point with band energies (16 atoms, 392 k-points, bands at 111 k-points, spin-polarised): 56 s on 16 vCPUs (AMD EPYC).", "r²SCAN single point with density of states (16 atoms, 98 k-points, 784-point k-mesh for the density of states, spin-polarised): 26 s on 16 vCPUs (AMD EPYC).", "r²SCAN+SOC single point with density of states (16 atoms, 98 k-points, 784-point k-mesh for the density of states): 82 s on 16 vCPUs (AMD EPYC).", "Together these used 81 vCPU-minutes."]}}